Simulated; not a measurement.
{"formula": "KBH4", "space_group": "R-3m", "property": "effective masses", "method": {"name": "r²SCAN without spin–orbit coupling or phonons, as the bare bands' conductivity masses, averaged over each edge's carriers at 300 K", "program": "The DFT code and BoltzTraP2 26.3.1", "known_error": "We have no test on bands as narrow as its holes', whose masses depend strongly on the functional, and whose real carriers often hop as small polarons, while in our tests the electrons' masses of 12 semiconductors were 8% off HSE06's."}, "notes": ["A carrier's mass is the harmonic mean over directions.", "The distance to the next band is the least at one k-point, among the states within 0.1 eV of the edge.", "Coordinates of k are in the reciprocal axes of the conventional cell.", "The remaining notes are on the crystal's structure and ground state.", "The gap in r²SCAN is typically 20 to 30% too narrow, by our tests."], "structure": {"cell": {"a": 4.725, "c": 22.256}, "sites": [["K", "3a", 0, 0, 0], ["K", "3b", 0, 0, 0.5], ["B", "6c", 0, 0, 0.2487], ["H", "6c", 0, 0, 0.1937], ["H", "18h", 0.1407, 0.8593, 0.2672]], "relaxed_in": "r²SCAN", "starting_structure": "a calculated one from the Alexandria database"}, "values": {"electron_mass_mₑ": 0.63, "electron_masses_by_direction_mₑ": {"in the ab plane": 0.63, "along c": 0.62}, "electron_density_of_states_mass_mₑ": 1.4, "effective_density_of_conduction_states_at_300_K_per_cm3": 4.3e+19, "conduction_bottom_at": "zone-boundary point k = (0, 0.5, 1)", "distance_to_the_next_conduction_band_eV": 1.17, "hole_mass_mₑ": 4.9, "hole_masses_by_direction_mₑ": {"in the ab plane": 4.4, "along c": 6.6}, "hole_density_of_states_mass_mₑ": 6.5, "effective_density_of_valence_states_at_300_K_per_cm3": 4.2e+20, "valence_top_at": "Γ", "distance_to_the_next_valence_band_eV": 0.0}, "ground_state": {"method": "r²SCAN", "program": "dft", "energy_above_hull_meV_per_atom": 0, "magnetic_order": "none"}, "notes_on_the_results": {"notes": ["Two bands meet at the valence top, to within 5 meV."]}, "run_times": {"this_property": ["r²SCAN single point with band energies, 2 runs (12 atoms, 64 k-points): 4 s (bands at 18 k-points) and 6 s (bands at 48 k-points) on 4 vCPUs (Intel Xeon).", "r²SCAN single point with band energies, 4 runs (12 atoms, 64 k-points): from 6 s (bands at 252 k-points) to 10 s (bands at 320 k-points) on 16 vCPUs, summing to 31 s.", "BoltzTraP2, band interpolation and Boltzmann transport (12 atoms, 6 bands, 499 irreducible k-points): 31 s on 4 vCPUs (AMD EPYC).", "Together these used 11 vCPU-minutes."]}}